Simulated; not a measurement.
{"material": "amorphous SiO₂/largely crystalline HfO₂ with an oxide layer of 50% Ce and 50% W", "family": "dipole layers between amorphous silica and largely crystalline hafnia", "design": {"dopant": "Ce", "codopant": "W", "share": 50}, "added_cations_1e14_per_cm2": {"Ce": 3.63, "W": 3.63}, "method": "Learned potentials made this structure. NEP89 quenched the two films, and PET-MAD relaxed them, and then, with every mass set to 25 u, melted the middle of the stack at 5000 K, held it at 3200 K for 4.5 ps, cooled it to 1400 K in 9 ps and then to 100 K, and relaxed it. r²SCAN at 500 eV (PAW, Γ point, dipole correction) then relaxed it for up to 12 steps, towards 0.12 eV/Å. Atoms tagged 0 stayed where the potentials put them, and those tagged 2 moved as one body. The undoped stacks' and crystalline oxides' values were calculated beforehand in the DFT code, with the same PAW files. A threshold shift is the vacuum step of a blank, which is the same stack with a layer of HfO₂, less this stack's.", "check_against_measurements": "This method missed its check: for six elements, differences between mean shifts were 0.32 V off, where 0.25 was allowed and predicting no change gives 0.44. That supports a large change's direction, and not its size. The other quantities are unchecked. No measured shift was compared for Ce. No measured shift was compared for W.", "limits": "There is no silicon channel, gate metal or fixed charge, and the layer was put at the interface by hand. The potentials have no explicit long-range electrostatics. PET-MAD's energies favour large dipoles more than r²SCAN's do, so it probably exaggerates differences between layers. The slab's free faces can set its gap. The melt's height is fixed by an assumed volume for each oxide, which the added thickness mostly repeats.", "note": "This is one small glass. Its step scatters from glass to glass by 0.6 to 1.2 V, depending on the layer, so only the mean of many is a prediction. A state's shares are as the DFT code divides it among the atoms, and another division would give other shares.", "zero_of_the_shifts": "The blank only adds HfO₂ to HfO₂, which should shift nothing, yet its vacuum step lies 0.26 ± 0.05 V from that of the stack with no layer, for an unknown cause. So the zero of these shifts is unsure by about that much, and those from the blank were mostly more negative than the measured ones.", "threshold_shift_of_all_cells_V": {"mean": -0.465, "standard_error": 0.059, "cells": 124, "mean_from_the_stack_with_no_layer": -0.196}, "r2SCAN": {"vacuum_step_hafnia_less_silica_eV": -1.416, "slab_gap_eV": 1.547, "highest_filled_state_shares": {"O": 0.95, "Si": 0.0, "Hf": 0.04, "Ce": 0.0, "W": 0.0}, "lowest_empty_state_shares": {"O": 0.03, "Si": 0.0, "Hf": 0.0, "Ce": 0.97, "W": 0.0}, "threshold_shift_V": -0.192, "largest_force_left_eV_per_angstrom": 0.116, "dopants": {"Ce": {"effective_coordination_number": 5.34, "oxygen_bond_angstrom": 2.253, "share_of_its_oxygens_on_Si": 0.21, "share_of_its_oxygens_on_Hf": 0.47}, "W": {"effective_coordination_number": 4.27, "oxygen_bond_angstrom": 1.825, "share_of_its_oxygens_on_Si": 0.12, "share_of_its_oxygens_on_Hf": 0.41}}, "Si_O_Si_bridges": 43, "oxygens_on_one_Si": 10, "O_O_bonds": 0}, "structure_from_the_learned_potentials": {"cell_angstrom": [10.5, 10.5, 30.0], "elements": "O O O Si O Si O Si O O O Si Si O Si O Si O O Si O O O Si Si O O O Si Si O Si O Si O Si O Si O Si O O Si O Si O O O O Si O O O O O O O O O O Si O Si O Si O O O O O Si O Hf Hf O Hf O O O O O O Hf O Hf Hf O Hf O Hf O O O O O Hf Hf Hf O O Hf O Hf O O O O Hf Hf O O O Hf O O O Hf O O Hf O O O Hf O O O O O O Hf O Hf O O O Hf O O Hf O O Hf O Ce O O O O O O O O Ce O O W O O O O O W Ce O O O W O Ce O W", "tags": "1110100110100011111010010000001110010101011001001011010100111100100011102221121221221211112211121112121211212121221211222122212121112122121212211111111111111111111111111111", "positions_angstrom": [[2.759, 5.875, 10.031], [3.604, 1.675, 11.6], [4.78, 0.523, 9.875], [3.048, 6.274, 8.458], [5.782, 5.931, 9.777], [3.704, 4.766, 5.993], [3.866, 1.414, 7.503], [3.529, 0.094, 10.94], [0.473, 8.392, 12.426], [5.513, 8.206, 5.378], [6.678, 5.119, 11.995], [8.765, 9.824, 6.311], [5.03, 0.634, 8.32], [2.208, 0.648, 5.554], [4.82, 2.208, 15.9], [4.479, 9.512, 11.745], [5.647, 7.32, 8.979], [9.686, 6.317, 10.974], [8.445, 1.457, 9.912], [8.962, 6.721, 6.502], [4.337, 6.398, 12.289], [8.94, 5.704, 7.782], [10.147, 10.12, 5.466], [3.038, 5.703, 11.632], [7.987, 1.631, 8.297], [7.657, 6.452, 5.531], [0.04, 3.918, 8.939], [5.44, 9.821, 7.429], [5.764, 9.775, 5.822], [8.961, 4.293, 8.578], [10.165, 5.693, 16.575], [6.036, 9.108, 11.363], [0.766, 1.43, 9.029], [3.611, 1.467, 5.903], [2.461, 5.691, 5.39], [5.912, 6.387, 12.741], [8.666, 0.412, 7.501], [8.324, 0.893, 11.45], [1.766, 6.825, 7.637], [1.171, 10.368, 9.057], [6.324, 6.992, 7.576], [7.891, 4.309, 9.808], [3.797, 3.07, 10.743], [6.371, 1.542, 8.37], [6.106, 6.777, 5.97], [7.138, 10.277, 11.562], [8.414, 3.063, 7.648], [5.112, 5.533, 5.567], [2.641, 10.106, 9.646], [1.471, 6.856, 6.028], [6.208, 8.552, 9.831], [0.212, 9.535, 10.057], [4.819, 0.511, 5.226], [3.269, 4.093, 11.924], [8.879, 8.308, 6.907], [5.318, 3.468, 10.35], [3.632, 4.993, 7.613], [3.628, 3.132, 5.58], [9.308, 9.238, 18.964], [0.741, 2.813, 11.341], [0.465, 9.778, 11.65], [6.438, 7.861, 12.313], [1.202, 9.896, 5.973], [1.726, 8.403, 5.493], [6.46, 4.652, 10.461], [1.096, 9.805, 7.577], [4.09, 7.516, 8.656], [7.354, 10.024, 5.494], [8.025, 1.998, 12.617], [2.657, 3.116, 9.577], [1.019, 2.865, 9.739], [10.402, 6.494, 5.76], [3.979, 9.37, 24.34], [9.236, 9.366, 24.352], [5.126, 0.617, 24.774], [5.121, 4.233, 18.769], [3.165, 1.582, 18.667], [0.199, 2.365, 22.955], [4.814, 3.445, 16.982], [5.451, 5.869, 22.955], [5.122, 4.12, 24.769], [6.31, 9.204, 19.239], [3.975, 5.867, 24.339], [7.982, 2.366, 22.769], [0.125, 2.405, 20.46], [1.317, 0.617, 23.237], [2.713, 7.082, 16.18], [5.085, 0.536, 18.686], [1.414, 3.921, 21.11], [7.636, 6.064, 20.675], [0.202, 9.367, 22.957], [7.977, 5.869, 22.768], [1.786, 3.831, 16.466], [6.754, 0.56, 21.166], [7.222, 3.787, 18.625], [1.311, 7.616, 23.233], [7.461, 2.464, 20.451], [1.694, 5.613, 17.161], [6.535, 7.75, 21.212], [2.685, 0.622, 24.712], [4.759, 8.806, 20.758], [10.379, 7.612, 24.767], [8.132, 9.632, 20.645], [5.121, 7.618, 24.77], [1.524, 1.053, 21.028], [1.227, 7.306, 21.019], [7.94, 0.618, 24.73], [7.872, 1.995, 14.58], [3.976, 2.367, 24.342], [3.902, 4.022, 20.429], [2.724, 5.864, 22.75], [9.102, 3.77, 20.359], [1.313, 4.115, 23.234], [2.73, 9.378, 22.752], [7.108, 6.053, 16.782], [5.457, 9.37, 22.96], [3.304, 2.035, 20.704], [9.136, 1.01, 20.619], [2.682, 4.119, 24.708], [9.233, 2.363, 24.351], [0.196, 5.864, 22.951], [5.509, 2.289, 19.591], [7.936, 7.618, 24.725], [6.567, 4.118, 23.251], [10.378, 4.114, 24.769], [8.52, 3.511, 15.643], [2.729, 2.365, 22.751], [4.243, 0.284, 20.741], [2.682, 7.619, 24.702], [3.341, 5.489, 18.454], [10.407, 7.467, 19.563], [3.358, 2.011, 15.195], [9.231, 5.864, 24.35], [0.236, 2.656, 18.49], [7.935, 4.117, 24.725], [7.985, 9.375, 22.769], [2.526, 5.656, 20.43], [10.383, 0.614, 24.772], [3.825, 7.183, 20.648], [6.571, 0.619, 23.254], [10.352, 0.287, 17.164], [5.456, 2.368, 22.961], [6.566, 7.618, 23.252], [5.014, 7.889, 17.019], [8.42, 5.622, 14.786], [6.676, 4.252, 21.152], [9.018, 7.735, 21.007], [8.159, 0.34, 15.695], [7.798, 8.619, 17.062], [1.398, 8.159, 18.166], [7.711, 0.926, 18.397], [2.567, 9.921, 16.356], [6.062, 6.255, 19.153], [1.718, 1.798, 16.819], [5.173, 0.851, 16.777], [9.734, 0.267, 12.053], [2.932, 8.526, 17.298], [3.828, 9.26, 18.774], [8.705, 6.324, 18.985], [6.356, 6.101, 14.253], [10.026, 4.977, 13.432], [1.729, 6.113, 12.451], [10.381, 6.57, 12.501], [1.707, 2.194, 13.16], [0.612, 1.756, 14.742], [0.823, 5.656, 19.026], [5.99, 2.336, 14.79], [6.541, 7.408, 17.735], [9.081, 7.267, 13.672], [9.186, 4.29, 17.953], [1.907, 0.032, 11.993], [8.681, 10.317, 17.388]]}, "structure_after_r2SCAN": {"cell_angstrom": [10.5, 10.5, 30.0], "elements": "O O O Si O Si O Si O O O Si Si O Si O Si O O Si O O O Si Si O O O Si Si O Si O Si O Si O Si O Si O O Si O Si O O O O Si O O O O O O O O O O Si O Si O Si O O O O O Si O Hf Hf O Hf O O O O O O Hf O Hf Hf O Hf O Hf O O O O O Hf Hf Hf O O Hf O Hf O O O O Hf Hf O O O Hf O O O Hf O O Hf O O O Hf O O O O O O Hf O Hf O O O Hf O O Hf O O Hf O Ce O O O O O O O O Ce O O W O O O O O W Ce O O O W O Ce O W", "tags": "1110100110100011111010010000001110010101011001001011010100111100100011102221121221221211112211121112121211212121221211222122212121112122121212211111111111111111111111111111", "positions_angstrom": [[2.686, 5.865, 9.999], [3.47, 1.662, 11.613], [4.749, 0.54, 9.872], [3.048, 6.274, 8.458], [5.774, 5.932, 9.791], [3.704, 4.766, 5.993], [3.866, 1.414, 7.503], [3.511, 0.123, 10.922], [0.194, 8.387, 12.466], [5.513, 8.206, 5.378], [6.618, 5.154, 12.024], [8.765, 9.824, 6.311], [5.03, 0.634, 8.32], [2.208, 0.648, 5.554], [4.131, 1.737, 15.653], [4.426, 9.538, 11.746], [5.642, 7.309, 8.971], [9.549, 6.344, 10.913], [8.431, 1.474, 9.893], [8.962, 6.721, 6.502], [4.214, 6.464, 12.18], [8.94, 5.704, 7.782], [10.147, 10.12, 5.466], [2.909, 5.713, 11.603], [7.987, 1.631, 8.297], [7.657, 6.452, 5.531], [0.04, 3.918, 8.939], [5.44, 9.821, 7.429], [5.764, 9.775, 5.822], [8.961, 4.293, 8.578], [9.401, 5.259, 16.263], [5.968, 9.122, 11.316], [0.741, 1.414, 9.012], [3.611, 1.467, 5.903], [2.461, 5.691, 5.39], [5.758, 6.448, 12.672], [8.666, 0.412, 7.501], [8.22, 0.92, 11.4], [1.766, 6.825, 7.637], [1.125, 10.348, 9.063], [6.324, 6.992, 7.576], [7.86, 4.298, 9.81], [3.719, 3.082, 10.808], [6.371, 1.542, 8.37], [6.106, 6.777, 5.97], [7.065, 10.284, 11.538], [8.414, 3.063, 7.648], [5.112, 5.533, 5.567], [2.583, 10.096, 9.693], [1.471, 6.856, 6.028], [6.173, 8.573, 9.797], [0.136, 9.516, 10.041], [4.819, 0.511, 5.226], [3.17, 4.127, 11.942], [8.879, 8.308, 6.907], [5.26, 3.474, 10.437], [3.632, 4.993, 7.613], [3.628, 3.132, 5.58], [8.522, 8.651, 18.659], [0.643, 2.795, 11.291], [0.305, 9.741, 11.645], [6.369, 7.88, 12.258], [1.202, 9.896, 5.973], [1.726, 8.403, 5.493], [6.429, 4.641, 10.476], [1.096, 9.805, 7.577], [4.09, 7.516, 8.656], [7.354, 10.024, 5.494], [7.769, 2.015, 12.523], [2.623, 3.115, 9.598], [0.996, 2.847, 9.71], [10.402, 6.494, 5.76], [2.994, 8.708, 23.962], [8.251, 8.703, 23.974], [4.141, -0.045, 24.396], [4.268, 3.655, 18.556], [2.325, 0.911, 18.295], [-0.786, 1.703, 22.578], [4.032, 2.95, 16.73], [4.466, 5.206, 22.577], [4.137, 3.457, 24.391], [5.582, 8.488, 18.853], [2.99, 5.204, 23.961], [6.997, 1.703, 22.391], [-0.809, 1.799, 20.134], [0.332, -0.045, 22.86], [1.987, 6.418, 15.752], [4.383, -0.12, 18.357], [0.436, 3.322, 20.768], [6.788, 5.383, 20.311], [-0.783, 8.704, 22.579], [6.992, 5.206, 22.39], [0.954, 3.259, 16.182], [5.83, -0.115, 20.751], [6.414, 3.119, 18.294], [0.326, 6.953, 22.856], [6.567, 1.826, 20.109], [0.919, 5.044, 16.84], [5.625, 7.041, 20.847], [1.7, -0.041, 24.335], [3.906, 8.108, 20.323], [9.394, 6.949, 24.389], [7.251, 8.975, 20.275], [4.136, 6.955, 24.393], [0.594, 0.424, 20.61], [0.307, 6.68, 20.662], [6.955, -0.045, 24.353], [7.203, 1.594, 14.369], [2.991, 1.704, 23.964], [2.931, 3.332, 20.088], [1.74, 5.201, 22.372], [8.179, 3.218, 20.088], [0.328, 3.453, 22.857], [1.745, 8.715, 22.374], [6.447, 5.302, 16.451], [4.472, 8.708, 22.582], [2.414, 1.316, 20.334], [8.218, 0.409, 20.292], [1.697, 3.456, 24.33], [8.248, 1.7, 23.974], [-0.788, 5.202, 22.574], [4.634, 1.652, 19.255], [6.951, 6.955, 24.347], [5.582, 3.455, 22.873], [9.394, 3.452, 24.392], [7.919, 3.039, 15.423], [1.744, 1.702, 22.373], [3.361, -0.411, 20.359], [1.698, 6.957, 24.325], [2.502, 4.909, 18.171], [9.546, 6.872, 19.18], [2.692, 1.56, 14.907], [8.246, 5.201, 23.973], [-0.685, 2.048, 18.166], [6.95, 3.454, 24.347], [7.0, 8.712, 22.391], [1.588, 5.01, 20.106], [9.398, -0.048, 24.394], [2.91, 6.535, 20.332], [5.586, -0.044, 22.876], [9.546, -0.381, 16.836], [4.471, 1.705, 22.583], [5.581, 6.956, 22.874], [4.332, 7.167, 16.642], [8.068, 5.259, 14.445], [5.679, 3.62, 20.745], [8.135, 7.069, 20.641], [7.386, -0.136, 15.38], [7.116, 7.95, 16.64], [0.702, 7.449, 17.781], [6.829, 0.221, 18.059], [1.843, 9.264, 15.973], [5.237, 5.596, 18.773], [0.899, 1.16, 16.563], [4.442, 0.351, 16.478], [9.628, 0.324, 12.011], [2.219, 7.85, 16.882], [3.121, 8.601, 18.35], [7.807, 5.777, 18.579], [6.088, 6.19, 14.204], [9.891, 4.826, 13.24], [1.593, 6.157, 12.394], [10.219, 6.512, 12.463], [1.302, 1.986, 13.134], [0.039, 1.24, 14.578], [-0.061, 5.029, 18.676], [5.317, 1.954, 14.56], [5.874, 6.684, 17.35], [8.863, 7.048, 13.645], [8.341, 3.714, 17.613], [1.725, -0.004, 12.027], [7.864, 9.664, 17.02]]}, "run_times": ["melt and quench of 2 cells with the learned potential PET-MAD, 64 runs (172 atoms): 3,196 to 5,453 s each on 4 vCPUs (AMD EPYC).", "r²SCAN relaxation, 128 runs (172 atoms): 432 to 8,788 s each on 16 vCPUs (AMD EPYC, Intel Xeon).", "HSE06 single point, 4 runs (172 atoms): 599 to 1,943 s each on 16 vCPUs (AMD EPYC, Intel Xeon)."]}